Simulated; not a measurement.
{"formula": "ZrH", "space_group": "P4_2/mmc", "property": "shifts of the vibrations at Γ with pressure", "method": {"name": "harmonic modes at Γ, from force constants by perturbation theory in r²SCAN, in cells with 2% less and more volume, with the shape and atoms relaxed", "program": "Our DFT code, with our own scripts for the modes and their slopes", "known_error": "In our only test on a metal, Sb, the slope was nearly twice the measured one, while in 14 insulators without moments, half of 62 measured slopes, all under 10 cm⁻¹ per GPa, were met within 0.4."}, "notes": ["A Grüneisen parameter is −d ln ν/d ln V, and a slope is that times the frequency over the bulk modulus, both at zero pressure and 0 K.", "In our tests, two codes' Grüneisen parameters differed by up to 0.15 for lines above 170 cm⁻¹, and mostly by up to 0.4 for those from 90 to 150, and none under 90 was compared. For a line near 90 cm⁻¹ that pressure softens fast, they were −5.9 and −4.4.", "In our tests on 20 non-magnetic metals in r²SCAN, 1.5 times the k-points along each axis changed the highest line's Grüneisen parameter by 3% or less in 18, and by 10 and 14% in the other two.", "The k-points can move a metal's low modes far: in our tests a denser mesh raised one by half in one metal, and made a large imaginary one real in another."], "caution": "Some of these results are doubtful; see the notes after them.", "structure": {"cell": {"a": 3.247, "c": 4.973}, "sites": [["Zr", "2c", 0, 0.5, 0], ["H", "2e", 0, 0, 0.25]], "relaxed_in": "r²SCAN", "starting_structure": "a measured one, of the deuterated compound, from the Crystallography Open Database"}, "values": {"highest_mode_slope_cm-1_per_GPa": 13.4, "highest_mode_gruneisen_parameter": 1.21, "least_gruneisen_parameter_of_modes_from_50_cm-1": 1.0, "modes": [{"frequency_cm-1": 150, "symmetry": "Eu", "allowed_in": "infrared", "gruneisen_parameter": 1.0, "slope_cm-1_per_GPa": 1.3, "kinetic_energy_and_motion": "Zr 100%"}, {"frequency_cm-1": 164, "symmetry": "B2u", "allowed_in": "neither Raman nor infrared", "gruneisen_parameter": 2.8, "slope_cm-1_per_GPa": 3.9, "kinetic_energy_and_motion": "Zr 100%"}, {"frequency_cm-1": 1185, "symmetry": "A2u", "allowed_in": "infrared", "gruneisen_parameter": 1.4, "slope_cm-1_per_GPa": 14.1, "kinetic_energy_and_motion": "H 99%; stretches Zr–H"}, {"frequency_cm-1": 1189, "symmetry": "Eu", "allowed_in": "infrared", "gruneisen_parameter": 1.1, "slope_cm-1_per_GPa": 11.0, "kinetic_energy_and_motion": "H 99%; stretches Zr–H"}, {"frequency_cm-1": 1258, "symmetry": "Eg", "allowed_in": "Raman", "gruneisen_parameter": 1.07, "slope_cm-1_per_GPa": 11.4, "kinetic_energy_and_motion": "H 100%; stretches Zr–H"}, {"frequency_cm-1": 1316, "symmetry": "B1g", "allowed_in": "Raman", "gruneisen_parameter": 1.21, "slope_cm-1_per_GPa": 13.4, "kinetic_energy_and_motion": "H 100%; stretches Zr–H"}], "bulk_modulus_GPa": 118, "percent_change_of_axes_for_1_percent_of_volume": {"a": 0.39, "c": 0.22}}, "ground_state": {"method": "r²SCAN", "program": "our DFT code", "energy_above_hull_meV_per_atom": 0, "magnetic_order": "none"}, "repeats": [{"of": "the vibrations' shifts with pressure", "report": ["The three cells' force constants were calculated again, by displacements in VASP with r²SCAN, which gives a Grüneisen parameter of 1.01 at 150 cm⁻¹ and 1.22 at 1316 cm⁻¹. The strained cells and the bulk modulus are the first calculation's, and weren't repeated. The k-mesh is finer than the first calculation's, so a difference may come from the mesh as well as from the program."]}], "notes_on_the_results": {"notes": ["If it's really a metal, free electrons largely hide the infrared lines.", "A separate calculation of its harmonic spectrum, by frozen waves, found no imaginary mode at its own wavevectors."]}, "run_times": {"this_property": ["Our DFT code, r²SCAN relaxation in a fixed cell, 5 runs (4 atoms, 4,046 k-points, 1 step): 6 to 9 s each on 16 vCPUs, summing to 38 s.", "Our DFT code, r²SCAN DFPT Γ-point phonons with their ground state, 3 runs (4 atoms, 3,600 k-points): 1.9 to 2.4 min each on 16 vCPUs (Intel Xeon), summing to 6.3 min.", "Together these used 1.9 vCPU-hours."]}}